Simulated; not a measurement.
{"formula": "GaP", "space_group": "F-43m", "property": "the elastic constants, and the bulk, shear and Young's moduli", "method": {"name": "small strains, starting from the crystal as relaxed in revTPSS", "program": "VASP 6.6.1", "run_in": "revTPSS", "as_run": ["VASP strained the relaxed crystal, in revTPSS."], "in_general": "The cell is strained slightly along each independent direction, its atoms are relaxed, and the elastic constants are read from the stresses, in the ground state's own method and magnetic order. The moduli are Hill's means for a dense polycrystal at 0 K. They say how a perfect crystal gives at first, and nothing of when it yields or breaks. Our DFT code, VASP or ABINIT gives the forces and stresses, and our own scripts fit the constants to them. Outside our DFT code they also relax the atoms, and they correct VASP's stress for its cutoff."}, "notes": ["VASP strained the relaxed crystal, in revTPSS."], "values": {"bulk_modulus_in_GPa": 81, "shear_modulus_in_GPa": 51, "Young's_modulus_in_GPa": 127}, "structure": {"cell": {"a": 5.469}, "sites": [["Ga", "4a", 0, 0, 0], ["P", "4c", 0.25, 0.25, 0.25]], "relaxed_in": "revTPSS", "starting_structure": "a measured one from the Crystallography Open Database"}, "notes_on_the_results": {"notes": ["Elastic constants in GPa (atoms relaxed under strains of about 1%): C₁₁ = 129, C₁₂ = 57.7, C₄₄ = 65.5.", "A polycrystal, by Hill's mean: bulk modulus 81.4 GPa, shear modulus 51.3 GPa, Young's modulus 127 GPa, Poisson's ratio 0.24."]}, "run_times": {"this_calculation": ["The learned potential PET-OMat, finite-difference Hessian to precondition DFT's relaxation, 2 runs (2 atoms): 10 s each on 4 vCPUs (AMD EPYC).", "VASP, revTPSS relaxation in a fixed cell for the elastic constants, 2 runs (2 atoms, 432 k-points): 1.9 min (2 steps) and 2.6 min (3 steps) on 4 vCPUs (AMD EPYC).", "Together these used 19 vCPU-minutes."]}}